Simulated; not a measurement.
{"formula": "Zr2Pd9In", "space_group": "I4mm", "property": "optical response and colour of a metal", "method": {"name": "r²SCAN", "program": "dft", "known_error": "In our tests on 21 metals, its reflectance near 633 nm missed the measured one by 4 percentage points in the median, but by 19 to 28 in copper, TiN and AuAl₂, and in an earlier test by 38 in VN."}, "notes": ["The spectrum is that of independent particles, without local fields or spin–orbit coupling. The free electrons' damping isn't calculated, but taken as 0.1 eV. The transitions between bands are smeared by 0.1 eV, and their lifetimes, which would smooth peaks and dips, are left out.", "A reflectance is a flat surface's at normal incidence, and the colour is that of its mirror reflection in daylight. They and ε are means over polarisations. The film is free-standing and has that mean ε, and the sunlight is AM1.5G. The sphere is far smaller than the wavelength, and a value for a range is a mean over photon energy.", "The lowest plasmon is taken as the first energy at which ε₁ rises through zero with an ε₂ under 2, or under 5 if that zero is sharp."], "structure": {"cell": {"a": 4.015, "c": 23.887}, "sites": [["Zr", "2a", 0, 0, 0], ["Zr", "2a", 0, 0, 0.1698], ["Pd", "2a", 0, 0, 0.3377], ["Pd", "2a", 0, 0, 0.5026], ["Pd", "2a", 0, 0, 0.6679], ["Pd", "4b", 0, 0.5, 0.0853], ["Pd", "4b", 0, 0.5, 0.2501], ["Pd", "4b", 0, 0.5, 0.4203], ["In", "2a", 0, 0, 0.8329]], "relaxed_in": "r²SCAN", "starting_structure": "a calculated one, made by putting other elements into a structure from the Materials Project or the Crystallography Open Database and relaxing it with the learned potential PET-OMat"}, "values": {"unscreened_plasma_energy_of_free_electrons_eV": 3.09, "least_unscreened_plasma_energy_over_polarisations_eV": 2.81, "polarisation_of_plasmon_and_onset": "across c", "lowest_plasmon_eV": null, "interband_onset_eV": null, "reflectance_percent": {"450 nm": 61, "550 nm": 61, "633 nm": 58, "650 nm": 57}, "permittivity_at_633_nm": {"ε1": 14, "ε2": 33}, "interband_ε2": {"0.5 eV": 42, "0.75 eV": 29, "1 eV": 26, "1.25 eV": 29, "1.5 eV": 21, "2 eV": 33, "3 eV": 18, "5 eV": 7.6}, "colour_CIELAB": {"L*": 82, "a*": -2, "b*": 0, "C*": 2}, "sunlight_absorbed_by_an_opaque_piece_percent": 43, "daylight_through_a_10_nm_film_percent": 12, "width_of_hyperbolic_range_eV": 0.0, "absorption_of_a_small_sphere_in_water_um2_per_um3": {"400 to 700 nm": 9.8, "700 to 1350 nm": 3.8}, "mean_interband_ε2_from_800_to_2500_nm": 28}, "ground_state": {"method": "r²SCAN", "program": "dft", "energy_above_hull_meV_per_atom": 39, "magnetic_order": "none"}, "notes_on_the_results": {"notes": ["The free electrons' plasma energy is 3.09 eV (3.2 across c and 2.8 along c). The plasmon is given for light polarised across c, where the crystal conducts best. That polarisation's ε₁ first rises through zero at 0.76 eV, but with an ε₂ of 24 that is too damped to count as a plasmon. That polarisation has no plasmon up to 24 eV.", "Up to 8 eV, the mean ε₂ of the transitions between bands has a local peak of 35 at 2.2 eV. For light polarised across c, the ε₂ of the transitions between bands is already over 1 at 0.3 eV, the lowest energy that is looked at, so no onset is given.", "At 633 nm, depending on the polarisation, it reflects 59% across c and 55% along c, a contrast of 4 points.", "The absorption of a small sphere of it in water has no strong, clear peak between 0.5 and 5 eV, but rises to 70 μm² per μm³ by 5 eV. The sphere's plasmon needs ε₁ near −3.5 and a small ε₂.", "From 0.45 eV to 0.75 eV, ε₁ is negative for one polarisation and positive for another, and that is the widest of several such stretches. But to count as hyperbolic it has to be larger in size than ε₂ in both, and no such range is 0.05 eV wide. Within that stretch it comes nearest at 0.56 eV, where ε is −25 + 42i across c and 21 + 35i along c.", "The remaining notes are on the crystal's structure and ground state.", "The crystal lies 39 meV per atom above another structure of this formula, one from Alexandria in space group P4/mmm."]}, "run_times": {"this_property": ["r²SCAN single point with independent-particle optics (12 atoms, 324 k-points, 162-point k-mesh for the optics, 214 bands, k·p interpolation between the k-points): 3.7 min on 4 vCPUs (AMD EPYC)."]}}